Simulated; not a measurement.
{"formula": "ScTiFeCo", "space_group": "F-43m", "property": "altermagnetism and spin splitting", "method": {"name": "r²SCAN", "program": "dft", "known_error": "Its classing of a given order agreed with a second analysis for all 137 antiferromagnets in our tests, so it is as sure as the calculated order and structure."}, "notes": ["The remaining notes are on the crystal's structure and ground state.", "r²SCAN puts the magnetic metals Cr, Fe and Co too low in energy beside many of their compounds, so one that has been made can seem unstable, most of all where that element is among its competing phases.", "r²SCAN can give a metal moments that are too large, or that the real one lacks, and can choose the wrong order."], "caution": "The crystal's structure or ground state is in some doubt; see the notes after the results.", "values": {"is_altermagnet": false, "largest_spin_moment_within_a_sphere_μB": 1.13}, "structure": {"cell": {"a": 6.08}, "sites": [["Sc", "4a", 0, 0, 0], ["Ti", "4b", 0.5, 0.5, 0.5], ["Fe", "4c", 0.25, 0.25, 0.25], ["Co", "4d", 0.75, 0.75, 0.75]], "relaxed_in": "r²SCAN", "starting_structure": "a calculated one from the Alexandria database"}, "ground_state": {"method": "r²SCAN", "program": "dft", "energy_above_hull_meV_per_atom": 115, "magnetic_order": "antiferromagnetic"}, "notes_on_the_results": {"notes": ["In the calculated order, spins are opposed in 1/3 of the Co–Fe pairs at 3.04 Å and in 2/3 of the Co–Co pairs at 4.30 Å. The real crystal's pattern can be another.", "It isn't an altermagnet, since a translation takes one spin's atoms to the other's, which makes the two spins' bands the same at every k-point. None of the orders that were searched is one.", "The remaining notes are on the crystal's structure and ground state.", "In its magnetic order, a distortion strains the crystal by up to 1.0%, which is averaged out in the structure that is given."]}}